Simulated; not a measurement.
{"formula": "CaNiRhO4", "space_group": "C2/c", "property": "electric field gradients and quadrupole couplings", "method": {"name": "r²SCAN+U (U = 2.4 eV on Ni)", "program": "our DFT code", "known_error": "In our tests on 74 crystals, none a known magnet or with a U, 83 quadrupole couplings lay typically 10% from the measured ones, but small ones can be far off, and in four salts with nearly degenerate d orbitals Fe's Mössbauer splittings were mostly 1.6 to 3 times too large."}, "notes": ["The gradients are for atoms at rest. Vzz is the tensor's principal value of largest size. A coupling is the size of eQVzz/h, for the isotope's tabulated quadrupole moment Q (Stone, IAEA, INDC(NDS)-0833, 2021). A site's number counts its element's sites in the structure's order.", "The gradient at Ni is less sure than the known error says. In our repeats of gradients over 0.3 × 10²¹ V/m² that passed our other checks, our DFT code's and VASP's sizes differed by over a quarter at 17 of 48 sites of Ni and 12 of 44 of Ir, against 4% of all others.", "The gradients are those of the magnetic state, whose order, uneven filling of the orbitals or slight distortion can give a site a gradient or an asymmetry that the structure's symmetry forbids. Where it makes a site's atoms differ, the largest is given. An NQR line leaves out the hyperfine field of that order, which would split it.", "The remaining notes are on the crystal's structure and ground state.", "r²SCAN+U can choose the wrong magnetic order, or give one to a crystal that really has none.", "With a U, an order of the d orbitals can distort a crystal far more than it really does."], "caution": "Some of these results are doubtful; see the notes after them.", "values": {"sites": {"Ca": {"Vzz_1e21_V_per_m2": 5.18, "asymmetry": 0.11, "isotope": "43Ca", "quadrupole_coupling_size_MHz": 5.11, "highest_NQR_line_MHz": 1.09}, "Ni": {"Vzz_1e21_V_per_m2": 6.16, "asymmetry": 0.74, "isotope": "61Ni", "quadrupole_coupling_size_MHz": 24.1, "highest_NQR_line_MHz": 13.1}, "Rh": {"Vzz_1e21_V_per_m2": -11.6, "asymmetry": 0.3}, "O1": {"Vzz_1e21_V_per_m2": -6.34, "asymmetry": 0.63, "Vzz_axis": "at 84° to its shortest bond (to Rh)", "isotope": "17O", "quadrupole_coupling_size_MHz": 3.92, "highest_NQR_line_MHz": 1.1}, "O2": {"Vzz_1e21_V_per_m2": 6.35, "asymmetry": 0.96, "Vzz_axis": "at 16° to its shortest bond (to Rh)", "isotope": "17O", "quadrupole_coupling_size_MHz": 3.93, "highest_NQR_line_MHz": 1.05}}}, "structure": {"cell": {"a": 7.203, "b": 9.459, "c": 5.817, "beta": 125.73}, "sites": [["Ca", "4e", 0, 0.3895, 0.25], ["Ni", "4a", 0, 0, 0], ["Rh", "4c", 0.25, 0.25, 0], ["O", "8f", 0.0517, 0.2293, 0.5673], ["O", "8f", 0.2398, 0.0405, 0.929]], "relaxed_in": "r²SCAN+U (U = 2.4 eV on Ni)", "starting_structure": "a calculated one from the Alexandria database"}, "ground_state": {"method": "r²SCAN+U", "program": "our DFT code", "energy_above_hull_meV_per_atom": 81, "magnetic_order": "ferrimagnetic"}, "notes_on_the_results": {"notes": ["By Löwdin's projections, O1's p orbital along the axis of Vzz holds 1.74 electrons, and the two across it 1.61 each on average; O2's p orbital along the axis of Vzz holds 1.58 electrons, and the two across it 1.73 each on average. These counts move charge from anions to cations, so they compare only between sites with like neighbours, and to about 0.03 electron. In our tests an imbalance of under 0.2 electron followed the gradient poorly.", "At Ca, Ni and Rh, a coarser mesh of k-points may change the gradient by up to a quarter, or by 0.04 × 10²¹ V/m² where it is small.", "Where the asymmetry is near 1, Vzz's sign and axis say little.", "The remaining notes are on the crystal's structure and ground state.", "The crystal's relaxation began in space group Imma with 14 atoms in the primitive cell, and didn't keep that symmetry.", "The gap depends on the magnetic order: on the k-points of the final runs in r²SCAN+U, an order with opposed spins at +6.5 meV per Ni has a gap of about 0.3 eV, where the given order has none.", "The electrons with a U may settle in several states, and this is the lowest that a search found in this cell.", "The crystal comes out as a metal with its U, which suits insulators: a U favours moments, and an order of charges or orbitals that would open a gap can be missed.", "The ground state leaves out spin–orbit coupling, which is strong on Rh, and can change or remove the moments, and with them the order and any gap."]}, "run_times": {"this_property": ["Our DFT code, r²SCAN+U single point with electric field gradients, 2 runs (28 atoms, spin-polarised): 2.5 min (180 k-points) and 4.5 min (336 k-points) on 16 vCPUs (AMD EPYC).", "Our DFT code, r²SCAN+U single point (28 atoms, 294 k-points, spin-polarised): 2.5 min on 16 vCPUs (AMD EPYC).", "Together these used 2.5 vCPU-hours."]}}